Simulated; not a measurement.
{"formula": "Pt2RhTe6", "space_group": "C2/m", "property": "orbital make-up of the electronic states", "method": {"name": "r²SCAN+rVV10, with Löwdin's projections of the states", "program": "our DFT code", "known_error": "In our tests on 61 crystals, our DFT code and VASP agreed within 0.05 eV on a centre and 1 point on a share nine times in ten, but another choice of orbitals often changes a share by 10 to 60% of itself, and typically moves a centre by 0.1 eV, or by 0.3 for an early metal's d and 0.7 for a metal's p."}, "notes": ["Our DFT code projects the states on free atoms' orbitals, made orthogonal by Löwdin's method, and our own script averages over energy, so counts and shares are approximate.", "A shell's centre is the mean energy of the middle 80% of its filled states, over all its element's atoms, and its marks are the means around their 10% and 90% points. Its count includes its share of the bonds, so a formally empty shell has one too.", "Energies are from the Fermi level, and states are counted down to −12 eV, or −17 for Te 5s and Te 5p. A shell may have gaps between its marks, so its centre is a mean and needn't be a level. Weight in a distant band can pull a mark far out, and the centre too.", "Densities of states are of both spins, and are converged to about 5%, except beside narrow peaks and in dips. Those at the Fermi level are averaged over about 0.1 eV, so beside a steep edge they take in its tail.", "The rest of the states lies in shells that aren't named, such as most elements' outer s, or in no orbital, as between the atoms. Most metals' empty p shells aren't projected on, so their neighbours' counts and shares take in part of that weight.", "These states are calculated without spin–orbit coupling, which would split Pt 5d and Te 5p."], "values": {"filled_shells": {"Pt 5d": {"electrons_per_atom": 8.9, "centre_eV": -4.12, "lower_mark_eV": -5.8, "upper_mark_eV": -2.2}, "Rh 4d": {"electrons_per_atom": 8.3, "centre_eV": -2.62, "lower_mark_eV": -4.8, "upper_mark_eV": -1.0}, "Te 5s": {"electrons_per_atom": 1.9, "centre_eV": -11.55, "lower_mark_eV": -12.7, "upper_mark_eV": -7.0}, "Te 5p": {"electrons_per_atom": 4.1, "centre_eV": -3.23, "lower_mark_eV": -5.8, "upper_mark_eV": -0.7}}, "states_at_the_fermi_level_per_eV_per_atom": 0.35, "mean_states_per_eV_per_atom_in_ranges_from_the_fermi_level": {"−1.5 to 0 eV": 0.69, "−0.3 to 0 eV": 0.39, "0 to 0.3 eV": 0.24, "0 to 1.5 eV": 0.4}, "shares_at_the_fermi_level_percent": {"Te 5p": 83, "Rh 4d": 7, "Pt 5d": 6, "Te 5s": 1, "the rest": 3}, "states_at_the_fermi_level_per_eV_per_atom_of_its_element": {"Pt 5d": 0.092, "Rh 4d": 0.23, "Te 5s": 0.004, "Te 5p": 0.44}}, "structure": {"cell": {"a": 12.018, "b": 3.959, "c": 10.987, "beta": 112.85}, "sites": [["Pt", "4i", 0.3338, 0, 0.6667], ["Rh", "2a", 0, 0, 0], ["Te", "4i", -0.0041, 0, 0.7582], ["Te", "4i", 0.3282, 0, 0.4197], ["Te", "4i", 0.3411, 0, 0.914]], "relaxed_in": "r²SCAN+rVV10", "starting_structure": "a calculated one from the Alexandria database"}, "ground_state": {"method": "r²SCAN+rVV10", "program": "our DFT code", "energy_above_hull_meV_per_atom": 56, "magnetic_order": "none"}, "notes_on_the_results": {"notes": ["Within 1.5 eV of the Fermi level the density of states, per eV and atom and averaged over about 0.1 eV, is highest (1.10) at −1.35 eV. Within 1.5 eV of the Fermi level it is lowest (0.19) at +0.25 eV.", "The remaining notes are on the crystal's structure and ground state.", "The crystal lies 56 meV per atom above another structure of this formula, one built by analogy with a form of Ni₂RhTe₆, in space group P-31m.", "Spin–orbit coupling takes the ground state's density of states at the Fermi level from 0.35 to 0.25 per eV per atom."]}, "run_times": {"this_property": ["Our DFT code, r²SCAN+rVV10 single point with density of states (9 atoms, 10×10×10 k-mesh, 18×18×18 k-mesh for the density of states): 2.2 min on 16 vCPUs (AMD EPYC)."]}}